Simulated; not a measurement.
{"fragment": "SiH3SiH2", "formula": "Si2H5", "covered_by": "(CH3)3CN*, 5 in the cell, or 2.9 a nm²", "face": "Mo(110)", "about": "Part of a network of reactions for the thermal atomic layer deposition of Mo on itself. The slab was cut from the crystal at rev-vdW-DF2's lattice (a = 3.149 Å), and is 6.7 Å thick, with its lowest 50% of atoms held. In rev-vdW-DF2's tests of this slab with Cl, CO and an adatom, a finer k-mesh than the energies' moved an energy of adsorption by up to 0.03 eV (1.5%), a wider cell (where the site was the same) by 0.02 eV (0.8%), and more held layers by 0.02 eV (0.9%), where the percentages are of those energies' mean size. ", "method": "Plane-wave PAW DFT in our DFT code. rev-vdW-DF2 made the structures and vibrations, from starts that learned potentials proposed, and r²SCAN+rVV10, optB88-vdW and RPBE are single points on those structures. optB88-vdW is close kin to rev-vdW-DF2, so their agreement shows little. RPBE has no dispersion, so it binds large fragments too weakly, to the slab and to each other. A star marks what is adsorbed. Energies are electronic, with no zero-point energy unless they say so. PET-MAD ran with D3 dispersion. The slab is Mo100, with its lowest 50 atoms held, in a cell of 1.75 nm² by 25 Å, with a dipole correction. Its k-mesh is 2×2 shifted for structures and 3×3 for energies, which are extrapolated from a Gaussian smearing of 0.2 eV. Each energy had a search for lower electronic states. rev-vdW-DF2's also tested for a magnet, and the other methods have spin only where it found one. In a bond or a structure the slab's atoms are marked (s) and the layer's (l), and z is from the slab's highest atom under the layer alone. Atoms count as bonded within 1.22 times the sum of their covalent radii plus 0.1 Å, and hollows of different stacking aren't told apart. Wavenumbers are with the slab held still, so by the reduced mass the stretch of a bond to one of its atoms is too low, by up to about half where that atom is much the lighter. The layer is held still too, so the stretch of a heavy atom's bond to one of its light atoms can be several times too low. The layer's copies are spectators, and whatever the equation names is added to them. Every structure has that same count, which stay whole on the slab but are arranged anew, and its energy is taken against the layer alone, as its own search arranged it, which needn't be the lowest way. What is added can squeeze the spectators into the rest of a small cell, which can cost more than on a wide face at this coverage. Only a metal atom that is added, bare or in a complex, may bond to spectators, and not if one of its ligands is their like. Any other bond to one counts as another species, and so as another step. Whether such a layer would form, or last at a process's temperature, isn't tested here.", "the_layer_alone_in_rev-vdW-DF2": {"copies_by_their_bonds": {"N to 3 Mo": 5}}, "known_errors": ["Against 9 binding energies of H, O and small molecules on Ru, Rh and Ir, derived from measurements, the mean absolute error was 0.33 eV (29% of the mean size) in rev-vdW-DF2, 0.49 (43%) in r²SCAN+rVV10, 0.33 (29%) in optB88-vdW and 0.29 (25%) in RPBE. In rev-vdW-DF2, all of them were too strong. RPBE's error is mostly that of NH₃ and two alkanes, which it binds too weakly or not at all. In rev-vdW-DF2, 7 differences between them of over 0.2 eV (0.61 on average) were 25% off, and 100% had the right sign. So rev-vdW-DF2 missed our pass mark (0.2 eV and 25%, with differences under 50% off and 85% right in sign). Trends between faces are barely tested. No measured case had a halogen, a precursor or a large ligand, or was on Mo or a compound.", "That check is of clean faces. Among spectators only two values were checked, water's binding among O on Ru and CO's barrier to burning among O on Rh (with 0.44 of a layer, against the measured 0.5), and the mean absolute error was 0.18 eV (20% of the mean size) in rev-vdW-DF2, 0.33 (37%) in r²SCAN+rVV10, 0.18 (21%) in optB88-vdW and 0.27 (30%) in RPBE. These are too few for a pass.", "A lower arrangement may exist. A fragment that is no step's reactant has seldom had such a start.", "Of 161 random states and tops on covered faces, a search twice as long from another seed found one lower by over 0.1 eV for 29 (18%), by 1.12 eV at most, and only a higher one for 25. It found one for 1 of the 2 that had none.", "In 14 random cases with no spin in the narrower cells, VASP's r²SCAN+rVV10 gave the saddles' heights over their two ends within 0.008 eV of this program's on average (1.0% of their mean size), and 0.04 eV at worst."], "search": "The learned potential PET-MAD relaxed 69 starts, and then 32 changes to the lowest. Some were set aside, as it broke up (18 starts); it bonded to a spectator (1 start). Another learned potential relaxed the lowest again. DFT relaxed 4 of the proposed structures.", "reaction": "2 SiH4(g) → SiH3SiH2* + 1.5 H2(g)", "its_energy_eV": {"covered": {"rev-vdW-DF2": -2.15, "r²SCAN+rVV10": -2.39, "optB88-vdW": -2.03, "RPBE": -0.84, "range": "1.55 eV, 84% of their mean size (0.36 eV without RPBE)", "signs": "agree"}, "clean": {"rev-vdW-DF2": -2.25, "r²SCAN+rVV10": -2.47, "optB88-vdW": -2.1, "RPBE": -1.59}}, "rise_from_the_clean_face_eV": {"rev-vdW-DF2": 0.1, "r²SCAN+rVV10": 0.08, "optB88-vdW": 0.06, "RPBE": 0.76, "range": "0.70 eV, 280% of their mean size (0.04 eV without RPBE)", "signs": "agree"}, "in_rev-vdW-DF2": {"bonded": "Si to 3 Mo; H to 1 Mo (×2)", "bonded_on_the_clean_face": "Si to 3 Mo; H to 1 Mo (×2)", "bonds_to_the_slab_Å": {"Si1–Mo(s)": [2.49, 2.58, 2.58], "H2–Mo(s)": [1.87], "H3–Mo(s)": [1.84]}, "own_bonds_Å": {"Si1–H2": 1.69, "Si1–H3": 1.73, "Si1–Si4": 2.37, "Si4–H5": 1.5, "Si4–H6": 1.5, "Si4–H7": 1.5}, "bader_charge_e": -0.58, "bader_charges_e": {"Si1": 0.52, "H2": -0.56, "H3": -0.51, "Si4": 1.92, "H5": -0.65, "H6": -0.65, "H7": -0.65}, "work_function_eV": {"the_layer_alone": 3.5, "with_it": 3.61}, "wavenumbers_cm-1": "72 88 117 174 201 230 460 468 492 497 528 837 909 915 965 1104 1394 1448 2121 2134 2144", "to_the_nearest_spectators_Å": ["H2–H(l) 2.15", "H3–H(l) 2.34", "H3–H(l) 2.40"], "structure_Å": "Si1 0.00 0.00 1.80; H2 -0.61 -1.58 1.80; H3 -1.55 0.77 1.79; Si4 0.09 0.22 4.16; H5 0.49 -1.05 4.84; H6 1.07 1.28 4.53; H7 -1.25 0.62 4.70; Mo(s) -0.53 -1.70 -0.07; Mo(s) -1.55 0.95 -0.04; Mo(s) 1.29 0.94 -0.11; H(l) -2.47 -1.46 2.88; H(l) -1.65 2.87 2.83; H(l) -3.67 0.72 2.93"}, "notes": ["Some of the clean face's values are from a cell of another width."], "doubts": ["Some of these results are doubtful; see the notes after them."], "notes_on_the_results": {"doubts": ["In rev-vdW-DF2 2 of 4 starts of SiH3SiH2* didn't stay as they were. The lowest of those became SiH2SiH* + 2 H*, 0.09 eV below the given state, which may be short-lived."]}, "run_times": ["a search for a fragment's layers with the learned potential PET-MAD (226 atoms): 4,236 s on 16 vCPUs (AMD EPYC).", "anneals by molecular dynamics, and relaxations with a learned potential, and not DFT (170 atoms): 142 s on one shared H100.", "relaxations with a learned potential, and not DFT, 2 runs (170 to 177 atoms): 2 to 3 s each on one shared H100.", "rev-vdW-DF2 relaxation of a slab in our DFT code, 8 runs (170 to 177 atoms): 277 to 648 s each on 16 vCPUs (AMD EPYC, Intel Xeon).", "a run of our DFT code that needed more memory, 2 runs (170 to 177 atoms): 297 to 471 s each on 16 vCPUs (AMD EPYC, Intel Xeon).", "rev-vdW-DF2 single point on a slab in our DFT code, with a search for lower electronic states, 2 runs (170 to 177 atoms): 292 to 303 s each on 32 vCPUs (AMD EPYC).", "a search for a fragment's poses with the learned potential PET-MAD (107 atoms): 154 s on 16 vCPUs (AMD EPYC).", "a search for a fragment's poses among spectators with the learned potential PET-MAD (177 atoms): 1,082 s on 16 vCPUs (Intel Xeon).", "r²SCAN+rVV10 single point on a slab in our DFT code, with a search for lower electronic states, 2 runs (170 to 177 atoms): 345 to 617 s each on 16 vCPUs (AMD EPYC, Intel Xeon).", "optB88-vdW single point on a slab in our DFT code, with a search for lower electronic states, 2 runs (170 to 177 atoms): 108 to 445 s each on 16 vCPUs (AMD EPYC, Intel Xeon).", "RPBE single point on a slab in our DFT code, with a search for lower electronic states, 2 runs (170 to 177 atoms): 95 to 119 s each on 16 vCPUs (AMD EPYC).", "rev-vdW-DF2 single point on a slab in our DFT code, with a search for lower electronic states (170 atoms): 82 s on 16 vCPUs (AMD EPYC).", "rev-vdW-DF2 force constants of an adsorbate by finite differences in our DFT code, 2 runs (177 atoms): 819 to 2,340 s each on 16 vCPUs (AMD EPYC, Intel Xeon)."]}